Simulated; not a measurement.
{"formula": "BaGeAs2", "space_group": "I-42d", "property": "refractive index and optical absorption", "method": {"name": "r²SCAN+rVV10 by independent particles, moved to HSE06's gap, without excitons, local fields, phonons or spin–orbit coupling", "program": "dft", "known_error": "In our tests on 54 crystals with direct gaps over 1.2 eV, it missed the refractive index measured below the gap by 3% on average, while Abbe numbers were about a quarter too high, and absorption near the edge was often only half the measured."}, "caution": "Some of these results are doubtful; see the notes after them.", "structure": {"cell": {"a": 7.458, "c": 8.034}, "sites": [["Ba", "4a", 0, 0, 0], ["Ge", "4b", 0, 0, 0.5], ["As", "8d", 0.3405, 0.25, 0.125]], "relaxed_in": "r²SCAN+rVV10", "starting_structure": "a calculated one from the Alexandria database"}, "values": {"refractive_index_at_long_wavelengths": 3.32, "electronic_permittivity": 11.0, "refractive_index_at_589_nm": 4.11, "refractive_index_at_589_nm_by_polarisation": {"across c": 4.32, "along c": 3.64}, "birefringence_at_long_wavelengths": 0.405, "birefringence_at_589_nm": 0.686, "abbe_number": null, "onset_of_direct_absorption_at_1_per_μm_eV": 1.4, "onset_above_band_gap_eV": 0.85, "onset_of_direct_absorption_at_10_per_μm_eV": 2.03, "direct_absorption_at_589_nm_per_μm": 12, "efficiency_of_an_ideal_solar_cell_0.5_μm_thick_by_direct_absorption_percent": 8.2}, "ground_state": {"method": "r²SCAN+rVV10", "program": "dft", "energy_above_hull_meV_per_atom": 43, "magnetic_order": "none"}, "notes_on_the_results": {"notes": ["Every transition is moved up by 0.29 eV, which makes the least direct gap 1.01 eV, as in HSE06. The band gap in HSE06 is 0.55 eV, and without phonons nothing is absorbed between the two.", "The transition across r²SCAN+rVV10's least direct gap, at Γ, is forbidden or nearly so: its Kane energy 2|p|²/m is under 0.01 eV. The first transition at that point whose mean Kane energy is 1 eV or more lies 0.23 eV higher.", "Direct absorption that is under 1 per μm, but can still matter in a thick piece, begins at the least direct gap of 1.01 eV.", "Some polarisation reaches 1 per μm at 1.25 eV, and at 1.72 eV all of them do, a spread of 0.47 eV. By axis, it is first reached at 1.72 eV across c and 1.25 eV along c.", "Up to 8 eV, the mean ε₂, smoothed by 0.1 eV, has peaks of 18 at 3.1 eV and 16 at 4.0 eV.", "Light of 589 nm lies above the direct gap, so the index there is the real part of a complex one, which we haven't tested and which can change fast with the wavelength. The mean index rises by 0.1959 from 656 to 486 nm, for an Abbe number of 15.9, which doesn't count, since the crystal absorbs at or near those wavelengths.", "Sunlight (AM1.5G) offers 64.9 mA/cm² above the band gap of 0.55 eV, of which a film 500 nm thick on a mirror, with no reflection at its front, absorbs 33.1 by direct transitions. With only the radiative loss of a perfect absorber with that gap, a film's efficiency would be 8.2%. With so indirect a gap a real film also absorbs with a phonon's help, as silicon does, and could be far more efficient.", "The onsets share the error of HSE06's gap. In our tests on 27 semiconductors to which it gave under 1 eV, HSE06 missed the measured gap by 0.2 eV on average.", "The remaining notes are on the crystal's structure and ground state.", "In r²SCAN+rVV10, a gap as narrow as this crystal's is often half the real one, or less."]}, "run_times": {"this_property": ["HSE06 single point with band energies (8 atoms, 4×4×4 k-mesh, bands at 1 k-point): 41 s on 16 vCPUs (Intel Xeon).", "r²SCAN+rVV10 single point with independent-particle optics (8 atoms, 192 k-points, 48-point k-mesh for the optics, 105 bands, k·p interpolation between the k-points): 92 s on 4 vCPUs (Intel Xeon).", "r²SCAN+rVV10 single point with independent-particle optics (8 atoms, 192 k-points, 1 k-point for the optics, 23 empty bands): 51 s on 4 vCPUs (Intel Xeon).", "Together these used 20 vCPU-minutes."]}}